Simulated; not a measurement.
{"title": "the first reaction of F₂ near the Si–Si back bond of (*Ge)(*Si)SiF₂, on Si₀.₅Ge₀.₅(100)-(2×1), with one F on each dimer atom (after 1 F₂), at site 2", "sort": "an etchant's first reaction at a bond", "process": "chemical etching, by neutral molecules or atoms in a vacuum, with no ions, light or solvent", "equation": "the surface + F₂(g) → F (on a further Si51) + F (on the site's own Si49), with the surface's Ge41–Si49 and Si51–Ge56 parted", "notation": "A star marks an atom that is bound to the rest of the solid, a dot a dangling bond, and (g) one molecule or atom in the gas.", "surface": "Si₀.₅Ge₀.₅(100)-(2×1), with one F on each dimer atom. It was made from the H-ended face, with F in place of each H. The surface had already been through (*Ge)(*GeF)(*Si)SiF + F₂(g) → (*Ge)(*Si)SiF₂ + *GeF₂. Each earlier step gave the lowest such product that a search found, whatever its barrier.", "molecules": ["F₂, fluorine"], "method": {"slab": "The slab was cut from the bulk crystal, with 7 atomic layers and an H-capped back. The lowest 2 layers and their H are held. For this record DFT relaxed all but the 32 held atoms of the slab's 82 (Ge₂₈Si₂₈H₁₆F₁₀), in a periodic cell of 11.07 by 11.07 Å at 90° (1.22 nm²) that is 27.5 Å high. The cell's sides and the held atoms' places were set beforehand, with our DFT code, another plane-wave PAW code.", "dft": "Plane-wave PAW DFT in VASP 6.6.1, with a cutoff of 500 eV, a 2×2 mesh of k-points shifted from Γ by 0.5 and 0.5 of a step, Gaussian smearing of 0.01 eV and a dipole correction. Each gas is one molecule in a box, at the same cutoff. The PAW datasets are VASP's F_GW_new, Ge_GW, Ge_d, H_GW and Si, whose projectors are applied in real space on slabs. Of an element's two, the one with the d shell as valence is for its atoms in the bonds that the search named, those that leave, those bound to N, O or F before the step, and a gas's. Structures were converged on r²SCAN+rVV10's own forces, to 0.03 eV/Å unless a doubt says otherwise, by our optimiser, in which a learned potential only chooses the next point. Each energy is then a single point from a fresh start, with its total moment held at a whole number. Where a closed shell on a slab had orbitals that polarise easily, or a narrow gap, a start with opposed moments was tried too, and a triplet if that won, if the gap was narrow or, in r²SCAN+rVV10, if one atom had filled and empty levels close together. A molecule with a small gap was tried at other total moments. Other methods began from r²SCAN+rVV10's moments, and on a slab kept an open shell's total. The lowest state is given, and that search can miss a lower one. The values in HSE06-D3(BJ), rev-vdW-DF2 and RPBE are such single points on r²SCAN+rVV10's structures, and not those methods' own minima or saddles. RPBE has no dispersion term, so can put a state that dispersion binds, as it does a large adsorbed molecule, far too high. Short launches in RPBE start each run, seed its spins, and print the charges of r²SCAN+rVV10's orbitals, which they then hold still. Their energies and forces, of which VASP can warn, aren't used. HSE06's exact exchange is on VASP's coarser grid (PRECFOCK = Fast), which by an estimate puts about 1% of such cases off by 0.02 to 0.05 eV, or over 10% of a small value.", "search": "Paths were searched with the potential PET-MAD (PET-MAD-S 1.6, learned from r²SCAN without spin), with D3(BJ) added. From 3 choices of reacting atoms it relaxed 112 poses with the bonds half made, tried to climb from 18 of them to saddles, and drove the bonds from 10 other starts, and found 10 paths, repeats included. The choices were of these sorts: end on; side on. 2 of the lowest paths were then tried in DFT. The record gives one that runs downhill from the gas if there is one, and otherwise the lowest, preferring those without side reactions. Each saddle has a negative curvature in DFT, and was followed down on both sides. A lower path, or another reaction altogether, may exist. Any barrier between the gas and the path's start wasn't searched for in DFT. Beside those counts, a second search from 40 new starts, with another learned potential, offered DFT no further path. Paths that begin after some other reaction were refused.", "zero_point_terms": "They are harmonic, from the vibrations of 7 atoms at and around the reacting bonds, with all the others held. DFT's are from central differences of 0.03 Å, which soften the turning of an X–H, so that a free H₂'s or HF's reads up to about 200i cm⁻¹. "}, "known_errors": ["Where 17 saddles from the same search were set against experiments, mostly for small molecules on silicon and metals, r²SCAN+rVV10's energy from the gas was off by 0.38 eV on average (70% of their mean size), and too low in 16. Against seven measured activation energies of eliminations from silanes, halodisilanes and germanes in the gas, r²SCAN+rVV10 with zero-point terms was off by 0.18 eV on average (8%), and missed our mark on the changes between like reactions (0.28 eV off, or about 100% of their mean size). On those molecules ωB97M-V (7%) and CCSD(T) (5%) met our marks. The highest step of one atom's removal didn't predict the measured activation energies of eight whole etches of Si and SiO₂, and missed our mark. Three of those, all by halogens or their atoms, had a stage for which no path to a stable product was found, and the other five were off by 0.8 eV on average (about 80%). These checks, and any counts of repeated searches, are from calculations in our DFT code, another code. The quickest 26 of 28 steps that were searched afresh in both codes had the same sort of outcome, though in one a search found only a part of the path. Their r²SCAN+rVV10 barriers and other energies differed by a mean 0.018 eV (under 2%), and by at most 0.05 eV but for two reaction energies (0.13 and 0.28 eV), whose searches probably found different products. The other 2 weren't compared.", "In a random 44 steps with a whole barrier, a harder search from another seed moved that by a mean 0.04 eV (3%), and lowered no highest saddle by over 0.05 eV, but in two it found only a barrier 0.3 or 0.5 eV (5 or 48%) higher. Of eight with a partial or stray path, it lowered one by 1.05 eV (75% of those barriers' mean). Of 11 with no barrier, it gave a saddle in one. ", "Energies are electronic ones, extrapolated to no smearing, with no zero-point, thermal or entropy terms and no spin–orbit coupling. They hold for this slab and coverage, and the slab's size wasn't varied for this case.", "A surface that earlier steps prepared may not be in its lowest form. ", "Only this bond was searched, so the etchant may react more easily at another. "], "doubts": ["The alloy is one random arrangement, with each layer half Ge and every dimer Si–Ge, whereas Ge gathers at a real face.", "Some of these results are doubtful; see the notes after them."], "reacting_bonds": {"mechanism_searched": "A search for the cleavage of just this bond found no path from the whole etchant and surface. So this one asked only for one F–F bond's parting beside it, and the equation tells what followed.", "how_the_search_began": "end on", "bonds_to_break": ["F83–F84"], "pairs_that_the_search_drew_together": ["Si49–F83"]}, "outcome": "One saddle was found on the path.", "values": [{"quantity": "barrier", "definition": "The energy of the saddle less that of the path's start.", "eV": {"r²SCAN+rVV10": 0.04, "HSE06-D3(BJ)": 0.05, "rev-vdW-DF2": 0.03, "RPBE": 0.03}, "agreement": "The slab's 3 methods with dispersion span 0.02 eV.", "zero_point_term_to_add_eV": {"r²SCAN+rVV10": -0.01}}, {"quantity": "saddle's energy from the gas", "definition": "The energy of the saddle less that of the reactants apart. It's negative where the saddle lies below the gas's level.", "eV": {"r²SCAN+rVV10": -0.15, "HSE06-D3(BJ)": 0.04, "rev-vdW-DF2": -0.1, "RPBE": 0.22}, "agreement": "The slab's 3 methods with dispersion disagree on the sign, and span 0.19 eV, or 127% of r²SCAN+rVV10's value. RPBE, without dispersion, has the opposite sign to r²SCAN+rVV10.", "zero_point_term_to_add_eV": {"r²SCAN+rVV10": 0.01}}, {"quantity": "reverse barrier", "definition": "The energy of the saddle less that of the path's end.", "eV": {"r²SCAN+rVV10": 7.06, "HSE06-D3(BJ)": 6.94, "rev-vdW-DF2": 6.83, "RPBE": 6.31}, "agreement": "The slab's 3 methods with dispersion span 0.23 eV, or 3% of r²SCAN+rVV10's value.", "zero_point_term_to_add_eV": {"r²SCAN+rVV10": -0.06}}, {"quantity": "largest rise", "definition": "Each method's own largest rise from one state to a later one, between the reactants and the products, among the states that it calculated. In r²SCAN+rVV10 it's from the path's start to the saddle.", "eV": {"r²SCAN+rVV10": 0.04, "HSE06-D3(BJ)": 0.05, "rev-vdW-DF2": 0.03, "RPBE": 0.22}, "agreement": "The slab's 3 methods with dispersion span 0.02 eV.", "zero_point_term_to_add_eV": {"r²SCAN+rVV10": -0.01}}, {"quantity": "adsorption energy", "definition": "The energy of the path's start less that of the reactants apart. It's negative where the gas binds, before it reacts. Only places near the reacting sites were searched.", "eV": {"r²SCAN+rVV10": -0.19, "HSE06-D3(BJ)": -0.01, "rev-vdW-DF2": -0.13, "RPBE": 0.18}, "agreement": "The slab's 3 methods with dispersion agree on the sign, and span 0.18 eV, or 95% of r²SCAN+rVV10's value. RPBE, without dispersion, has the opposite sign to r²SCAN+rVV10.", "zero_point_term_to_add_eV": {"r²SCAN+rVV10": 0.02}}, {"quantity": "reaction energy", "definition": "The energy of the path's end less that of the reactants apart. It's negative where the step releases energy. The product is the minimum in which this path ends, and may not be the lowest.", "eV": {"r²SCAN+rVV10": -7.21, "HSE06-D3(BJ)": -6.9, "rev-vdW-DF2": -6.93, "RPBE": -6.09}, "agreement": "The slab's 3 methods with dispersion agree on the sign, and span 0.31 eV, or 4% of r²SCAN+rVV10's value. RPBE, without dispersion, has the same sign as r²SCAN+rVV10.", "zero_point_term_to_add_eV": {"r²SCAN+rVV10": 0.07}}], "rate_constants": {"about": "log₁₀ of rates in s⁻¹ over one saddle at one site, by harmonic transition-state theory. Each takes its method's energies, and r²SCAN+rVV10's quantum vibrations of the atoms that the zero-point terms cover, with those under 50 cm⁻¹ raised to that. The spread is that of the methods with dispersion. It isn't the whole error, since tunnelling, other paths, anharmonic motion and the other atoms' entropy are left out. None is given where a barrier is too low for the theory, or from a molecule that the method binds by under 3kT. They haven't been checked against measurements, and aren't rates of growth or etching.", "tables": [{"of": "From the gas over the saddle. It's for a free site and an ideal gas at 1 Torr, and holds while adsorbed molecules mostly desorb again. None is given where they would mostly fill the site.", "rates": [{"celsius": 25, "log10_per_second": {"r²SCAN+rVV10": null, "HSE06-D3(BJ)": 2.2, "rev-vdW-DF2": 4.5, "RPBE": -0.9}}, {"celsius": 250, "log10_per_second": {"r²SCAN+rVV10": 4.5, "HSE06-D3(BJ)": 2.7, "rev-vdW-DF2": 4.0, "RPBE": 1.0}, "spread_in_decades": 1.8}, {"celsius": 600, "log10_per_second": {"r²SCAN+rVV10": 4.3, "HSE06-D3(BJ)": 3.2, "rev-vdW-DF2": 4.0, "RPBE": 2.2}, "spread_in_decades": 1.1}]}, {"of": "Backwards from the path's end over the saddle. ", "rates": [{"celsius": 25, "log10_per_second": {"r²SCAN+rVV10": -104.9, "HSE06-D3(BJ)": -102.8, "rev-vdW-DF2": -100.9, "RPBE": -92.1}, "spread_in_decades": 4.0}, {"celsius": 250, "log10_per_second": {"r²SCAN+rVV10": -53.7, "HSE06-D3(BJ)": -52.5, "rev-vdW-DF2": -51.4, "RPBE": -46.4}, "spread_in_decades": 2.3}, {"celsius": 600, "log10_per_second": {"r²SCAN+rVV10": -26.4, "HSE06-D3(BJ)": -25.7, "rev-vdW-DF2": -25.1, "RPBE": -22.1}, "spread_in_decades": 1.3}]}]}, "notes": ["Where two minima follow each other on the path, the saddle between them wasn't located. They can differ in conformation or in bonding.", "In the potential, 9 of the 10 paths that were found reached the product with no saddle."], "states": {"about": "All of these are r²SCAN+rVV10's, unless a key names another method. An atom's number is its place in the cell, and a bonded neighbour is any atom within about 1.3 times the sum of the covalent radii, which at a saddle can be a mere contact. Energies count from the surface before the step, with any arriving gas far away. An imaginary wavenumber is from DFT's curvature along a direction that the optimiser's model gave, so its size is roughly a lower limit. A slab's gap and edges are those of the whole thin slab at its k-points, surface states and underside included, so they aren't the material's own. Those points omit Γ, so they can overstate even the slab's gap, and serve only to compare states. Where a molecule has no bound empty level, its LUMO is a state of its box. The dipole is the whole cell's, and is positive where its positive end is on top. Bader's charges are left out where their basins were doubtful, and on a slab with covalent bonds between like atoms, where their signs can mislead. Hirshfeld's are on another scale, and are usually several times smaller. ", "in_order": [{"state": "the surface before the step", "is": "a minimum", "bonded_neighbours_Å": {"Si49": "F73 1.59, F81 1.59, Si42 2.34, Ge41 2.38"}, "hirshfeld_charges_e": {"Si49": 0.35}, "gap_eV": {"r²SCAN+rVV10": 1.48, "HSE06-D3(BJ)": 1.9}, "band_edges_from_the_vacuum_eV": {"r²SCAN+rVV10": {"highest_filled": -7.05, "lowest_empty": -5.58}, "HSE06-D3(BJ)": {"highest_filled": -7.4, "lowest_empty": -5.5}}, "dipole_e_Å": -1.42}, {"state": "the arriving gas", "is": "a molecule of F₂", "lengths_Å": {"F83–F84": 1.4}, "bonded_neighbours_Å": {"F83": "F84 1.40", "F84": "F83 1.40"}, "hirshfeld_charges_e": {"F83": 0.0, "F84": 0.0}, "homo_lumo_gap_eV": {"r²SCAN+rVV10": 4.66, "HSE06-D3(BJ)": 7.13}}, {"state": "the path's start", "is": "a minimum", "energy_eV": -0.19, "lengths_Å": {"F83–F84": 1.41, "Si49–F83": 3.92}, "bonded_neighbours_Å": {"Si49": "F73 1.59, F81 1.60, Si42 2.34, Ge41 2.38", "F83": "F84 1.41", "F84": "F83 1.41"}, "hirshfeld_charges_e": {"Si49": 0.35, "F83": 0.02, "F84": 0.02}, "gap_eV": {"r²SCAN+rVV10": 1.1, "HSE06-D3(BJ)": 1.89}, "dipole_e_Å": -1.39}, {"state": "intermediate 1", "is": "a minimum", "energy_eV": -0.18, "lengths_Å": {"F83–F84": 1.4, "Si49–F83": 3.32}}, {"state": "the saddle", "is": "a saddle", "energy_eV": -0.15, "lengths_Å": {"F83–F84": 1.42, "Si49–F83": 3.61}, "bonded_neighbours_Å": {"Si49": "F73 1.59, F81 1.60, Si42 2.33, Ge41 2.38", "F83": "F84 1.42", "F84": "F83 1.42"}, "hirshfeld_charges_e": {"Si49": 0.34, "F83": 0.03, "F84": 0.02}, "gap_eV": {"r²SCAN+rVV10": 0.66, "HSE06-D3(BJ)": 1.74}, "dipole_e_Å": -1.38}, {"state": "the path's end", "is": "a minimum", "energy_eV": -7.21, "lengths_Å": {"F83–F84": 3.8, "Si49–F83": 1.61}, "bonded_neighbours_Å": {"Si49": "F73 1.57, F81 1.58, F83 1.61, Si42 2.35", "F83": "Si49 1.61", "F84": "Si51 1.61"}, "hirshfeld_charges_e": {"Si49": 0.46, "F83": -0.15, "F84": -0.17}, "gap_eV": {"r²SCAN+rVV10": 1.3, "HSE06-D3(BJ)": 1.72}, "dipole_e_Å": -1.28, "other_bonds_since_the_reactants": "Si51–F84 formed, and Ge41–Si49 and Si51–Ge56 parted"}]}, "structures": {"about": "Positions in Å of the reacting groups and the atoms that hold them, with the vacuum along +z. The minima and saddles are r²SCAN+rVV10's. The slab is periodic in its plane, so two bonded atoms may be printed a cell apart.", "the path's start": "Ge41 4.15 4.12 13.97; Si42 6.95 6.92 13.81; Si49 5.61 5.56 15.17; Si51 4.95 0.42 15.19; F73 4.77 6.47 16.16; F81 6.60 4.65 16.03; F83 4.80 2.66 17.67; F84 6.19 2.54 17.85", "the saddle": "Ge41 4.17 4.12 13.99; Si42 6.95 6.94 13.79; Si49 5.63 5.59 15.16; Si51 4.96 0.39 15.18; F73 4.79 6.46 16.18; F81 6.69 4.72 15.99; F83 5.27 3.63 18.17; F84 5.34 2.64 17.17", "the path's end": "Ge41 4.46 4.60 13.99; Si42 7.05 6.93 13.96; Si49 6.51 5.80 15.94; Si51 5.35 0.04 15.21; F73 5.27 6.36 16.72; F81 7.79 5.93 16.87; F83 6.39 4.20 15.86; F84 4.33 1.01 15.98"}, "notes_on_the_results": {"doubts": ["By the path's end, Ge41–Si49 and Si51–Ge56 parted too. The search didn't ask for that, and the energies include it.", "At the saddle none of the step's own bonds is clearly forming or breaking: each is either well beyond a bond's length or little changed by the unstable mode, in which F84 moves most. So it's either a very loose saddle or that of another motion on the way, such as a group's turning. Values that rest on it are this path's, and a better path may lie lower."]}, "run_times": ["r²SCAN+rVV10 relaxation in VASP, with the learned potential PET-MAD choosing the steps, 2 runs (80 atoms): 588 to 667 s each on 16 vCPUs (AMD EPYC).", "r²SCAN+rVV10 single point in VASP, after a rough start in RPBE, 17 runs (80 to 84 atoms): 244 to 1,030 s each on 32 vCPUs (AMD EPYC, Intel Xeon).", "search for the lowest product with the learned potential PET-MAD and D3(BJ), 2 runs (82 to 84 atoms): 218 to 315 s each on 16 vCPUs (AMD EPYC).", "r²SCAN+rVV10 relaxation of a molecule in VASP, with the learned potential PET-MAD choosing the steps (2 atoms): 123 s on 8 vCPUs (AMD EPYC).", "r²SCAN+rVV10 single point of a molecule in VASP, after a rough start in RPBE (2 atoms): 95 s on 8 vCPUs (AMD EPYC).", "r²SCAN+rVV10 relaxation in VASP, with the learned potential PET-MAD choosing the steps, 11 runs (82 to 84 atoms): 367 to 1,762 s each on 32 vCPUs (AMD EPYC, Intel Xeon).", "relaxations with the learned potential PET-MAD and D3(BJ) (82 atoms): 127 s on 8 vCPUs (AMD EPYC).", "search for the step's paths with the learned potential PET-MAD and D3(BJ), 2 runs (84 atoms): 803 to 5,986 s each on 16 vCPUs (AMD EPYC, Intel Xeon).", "starts for a second search with the learned potential PET-MAD and D3(BJ), 2 runs (84 atoms): 176 to 236 s each on 8 vCPUs (AMD EPYC).", "searches for saddles and their ends with a learned potential, and not DFT, 2 runs (84 atoms): 43 to 192 s each on one shared H100.", "r²SCAN+rVV10 search for saddles and their ends in VASP, with the learned potential PET-MAD choosing the steps, 2 runs (84 atoms): 18,862 to 19,144 s each on 32 vCPUs (AMD EPYC, Intel Xeon).", "rev-vdW-DF2 single point of a molecule in VASP, after a rough start in RPBE (2 atoms): 82 s on 8 vCPUs (AMD EPYC).", "RPBE single point of a molecule in VASP, after a rough start in RPBE (2 atoms): 48 s on 8 vCPUs (AMD EPYC).", "HSE06-D3(BJ) single point of a molecule in VASP, after a rough start in RPBE (2 atoms): 30 s on 8 vCPUs (AMD EPYC).", "rev-vdW-DF2 single point in VASP, after a rough start in RPBE, 9 runs (82 to 84 atoms): 252 to 2,900 s each on 16 vCPUs (AMD EPYC, Intel Xeon).", "RPBE single point in VASP, after a rough start in RPBE, 9 runs (82 to 84 atoms): 154 to 565 s each on 16 vCPUs (AMD EPYC, Intel Xeon).", "HSE06-D3(BJ) single point in VASP, after a rough start in RPBE, 9 runs (82 to 84 atoms): 1,053 to 6,544 s each on 32 vCPUs (AMD EPYC, Intel Xeon).", "r²SCAN+rVV10 force constants by finite differences in VASP, 8 runs (82 to 84 atoms): 4,776 to 7,705 s each on 32 vCPUs (AMD EPYC, Intel Xeon).", "r²SCAN+rVV10 force constants by finite differences in VASP (2 atoms): 323 s on 8 vCPUs (AMD EPYC).", "search for open lines to the bond with the learned potential PET-MAD and D3(BJ) (84 atoms): 815 s on 16 vCPUs (AMD EPYC).", "r²SCAN+rVV10 search for a direct attack in VASP, with the learned potential PET-MAD choosing the steps, 3 runs (84 atoms): 2,448 to 7,235 s each on 32 vCPUs (AMD EPYC, Intel Xeon).", "search for an intact product with the learned potential PET-MAD and D3(BJ) (84 atoms): 346 s on 16 vCPUs (AMD EPYC)."]}